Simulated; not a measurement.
{"formula": "La6Ru2Au", "space_group": "C2/m", "property": "orbital make-up of the electronic states", "method": {"name": "r²SCAN, with Löwdin's projections of the states", "program": "our DFT code", "known_error": "In our tests on 61 crystals, our DFT code and VASP agreed within 0.05 eV on a centre and 1 point on a share nine times in ten, but another choice of orbitals often changes a share by 10 to 60% of itself, and typically moves a centre by 0.1 eV, or by 0.3 for an early metal's d and 0.7 for a metal's p."}, "notes": ["Our DFT code projects the states on free atoms' orbitals, made orthogonal by Löwdin's method, and our own script averages over energy, so counts and shares are approximate.", "A shell's centre is the mean energy of the middle 80% of its filled states, over all its element's atoms, and its marks are the means around their 10% and 90% points. Its count includes its share of the bonds, so a formally empty shell has one too.", "Energies are from the Fermi level, and states are counted down to −12 eV, or −17 for La 5d. A shell may have gaps between its marks, so its centre is a mean and needn't be a level. Weight in a distant band can pull a mark far out, and the centre too.", "Densities of states are of both spins, and are converged to about 5%, except beside narrow peaks and in dips. Those at the Fermi level are averaged over about 0.1 eV, so beside a steep edge they take in its tail.", "The rest of the states lies in shells that aren't named, such as most elements' outer s, or in no orbital, as between the atoms. Most metals' empty p shells aren't projected on, so their neighbours' counts and shares take in part of that weight.", "The d shell of La is wide enough to take in part of the neighbours' states, so its weight in the filled states and at the Fermi level can be too high.", "The f shell of La is empty in the free atom, so its count is mixed in from other states, and its weight in the filled states and at the Fermi level depends much on the projection.", "These states are calculated without spin–orbit coupling, which would split Au 5d."], "values": {"filled_shells": {"La 5d": {"electrons_per_atom": 2.3, "centre_eV": -1.62, "lower_mark_eV": -3.6, "upper_mark_eV": -0.2}, "La 4f": {"electrons_per_atom": 0.2, "centre_eV": -1.58, "lower_mark_eV": -3.1, "upper_mark_eV": -0.2}, "Ru 4d": {"electrons_per_atom": 7.3, "centre_eV": -2.17, "lower_mark_eV": -2.9, "upper_mark_eV": -1.2}, "Au 5d": {"electrons_per_atom": 9.6, "centre_eV": -4.75, "lower_mark_eV": -4.9, "upper_mark_eV": -4.6}}, "states_at_the_fermi_level_per_eV_per_atom": 0.9, "mean_states_per_eV_per_atom_in_ranges_from_the_fermi_level": {"−1.5 to 0 eV": 0.81, "−0.3 to 0 eV": 0.94, "0 to 0.3 eV": 0.87, "0 to 1.5 eV": 0.99}, "shares_at_the_fermi_level_percent": {"La 5d": 65, "Ru 4d": 10, "La 4f": 8, "Au 5d": 1, "the rest": 15}, "states_at_the_fermi_level_per_eV_per_atom_of_its_element": {"La 5d": 0.87, "La 4f": 0.11, "Ru 4d": 0.42, "Au 5d": 0.085}}, "structure": {"cell": {"a": 10.586, "b": 5.273, "c": 9.238, "beta": 100.49}, "sites": [["La", "4i", 0.062, 0, 0.3369], ["La", "4i", 0.3145, 0, 0.8908], ["La", "4i", 0.3787, 0, 0.3419], ["Ru", "4i", 0.2754, 0, 0.6268], ["Au", "2a", 0, 0, 0]], "relaxed_in": "r²SCAN", "starting_structure": "a calculated one from the Alexandria database"}, "ground_state": {"method": "r²SCAN", "program": "our DFT code", "energy_above_hull_meV_per_atom": 57, "magnetic_order": "none"}, "notes_on_the_results": {"notes": ["Within 1.5 eV of the Fermi level the density of states, per eV and atom and averaged over about 0.1 eV, is highest (1.35) at the upper end of that range. Within 1.5 eV of the Fermi level it is lowest (0.66) at −0.60 eV."]}, "run_times": {"this_property": ["Our DFT code, r²SCAN single point with density of states (9 atoms, 256 k-points, 1,568-point k-mesh for the density of states): 51 s on 16 vCPUs (AMD EPYC)."]}}